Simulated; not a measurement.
{"formula": "Pd(PO4)(OH)", "space_group": "P-1", "property": "spin–orbit splittings at the band edges", "method": {"name": "r²SCAN with spin–orbit coupling", "program": "dft", "known_error": "In our tests on 11 semiconductors with no atom heavier than tellurium, r²SCAN's split-off energies were typically 5% under the measured ones (in Carrier and Wei, arXiv:cond-mat/0403409), while its gaps are usually too narrow, and its spin splittings have had only one test against measurement (Sakano et al., arXiv:1205.3005)."}, "notes": ["The bands, and so the gap, were made self-consistent with spin–orbit coupling, with no atom moved.", "The crystal has an inversion, which with time reversal keeps every level twofold, so no band's spins are split.", "Coordinates of k are in the reciprocal axes of the conventional cell.", "The remaining notes are on the crystal's structure and ground state.", "In our tests on compounds of Rh, Ir, Pd, Pt or Au with oxygen or a halogen, the gap in r²SCAN was typically 30 to 50% narrower than HSE06's, which may itself be too wide."], "values": {"r²SCAN_gap_without_the_coupling_eV": 1.23, "r²SCAN_gap_with_the_coupling_eV": 1.23, "valence_top_at": "zone-boundary point k = (0.5, 0, −0.5)", "conduction_bottom_at": "zone-boundary point k = (0.5, 0, −0.5)", "valence_spin_splitting_meV": 0, "valence_spin_splitting_coefficient_α_eV_Å": 0, "conduction_spin_splitting_meV": 0, "conduction_spin_splitting_coefficient_α_eV_Å": 0}, "structure": {"cell": {"a": 5.123, "b": 5.215, "c": 7.181, "alpha": 108.61, "beta": 107.2, "gamma": 99.17}, "sites": [["Pd", "1a", 0, 0, 0], ["Pd", "1h", 0.5, 0.5, 0.5], ["H", "2i", 0.0187, 0.6468, 0.6881], ["P", "2i", 0.4295, 0.0878, 0.7543], ["O", "2i", 0.1329, 0.3607, 0.2521], ["O", "2i", 0.2448, 0.8219, 0.1566], ["O", "2i", 0.3071, 0.7603, 0.6403], ["O", "2i", 0.3115, 0.1778, 0.9311], ["O", "2i", 0.324, 0.2261, 0.5975]], "relaxed_in": "r²SCAN", "starting_structure": "a guess, made by putting other elements into another crystal's structure, and relaxing or resizing it with learned potentials"}, "ground_state": {"method": "r²SCAN", "program": "dft", "energy_above_hull_meV_per_atom": 0, "magnetic_order": "none"}, "notes_on_the_results": {"notes": ["Without the coupling, neither edge is a threefold level that lies clear of the other bands, so no split-off energy is given."]}, "run_times": {"this_property": ["r²SCAN+SOC single point with band energies (16 atoms, 72 k-points, with a search for the band edges over many further k-points): 14 s on 16 vCPUs (Intel Xeon)."]}}